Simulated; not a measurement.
{"formula": "Cs(O2)4", "space_group": "C2/m", "property": "relaxed structure and formation energy", "method": {"name": "r²SCAN", "program": "dft", "known_error": "On oxides and halides in our tests, it missed measured formation enthalpies by 0.07 eV per atom and volumes by 1% on average. Its competing phases and elements may have used any of our builds. Put on one zero, their energies agreed within 0.13 meV per atom in nine of ten, but about one magnetic run in fifty ended in another state."}, "notes": ["DFT took every step of the relaxation. No distortion of lower symmetry was looked for, except any that an order of spins or orbitals brings, so the crystal may be unstable against one.", "The hull is built from a list of measured and predicted phases of these elements, in the same method. Most of those were relaxed by a learned potential and then loosely by DFT, which in a few left the potential's cell as it was.", "The states at the Fermi level are averaged over about 0.1 eV.", "A label such as O1 counts that element's sites, in the structure's order.", "The formation energy is relative to bcc Cs and O₂ molecules.", "r²SCAN can give a metal moments that are too large, or that the real one lacks, and can choose the wrong order."], "caution": "Some of these results are doubtful; see the notes after them.", "structure": {"cell": {"a": 8.828, "b": 6.912, "c": 5.983, "beta": 124.32}, "sites": [["Cs", "2a", 0, 0, 0], ["O", "8j", 0.046, 0.4112, 0.7703], ["O", "8j", 0.2021, 0.0896, 0.662]], "relaxed_in": "r²SCAN", "before_relaxation": {"source": "a guess, made by putting other elements into another crystal's structure, and relaxing or resizing it with learned potentials", "space_group": "C2", "cell": {"a": 9.183, "b": 6.485, "c": 6.046, "beta": 130.92}, "sites": [["Cs", "2a", 0, 0, 0], ["O", "4c", 0.0618, 0.4991, 0.8226], ["O", "4c", 0.0872, 0.7371, 0.6036], ["O", "4c", 0.0884, 0.2583, 0.5966], ["O", "4c", 0.1135, 0.4916, 0.3759]]}}, "values": {"formation_energy_eV_per_atom": -0.354, "energy_above_hull_meV_per_atom": 0, "cohesive_energy_eV_per_atom": 2.95, "band_gap_eV": 0.0, "states_at_fermi_level_per_eV_per_atom": 0.46, "unenhanced_sommerfeld_coefficient_mJ_per_K2_per_mol_of_atoms": 1.08, "density_g_per_cm3": 2.87, "volume_Å3_per_atom": 16.75, "magnetic_order": "antiferromagnetic", "kind_of_order_is_decided_in_this_method": false, "net_moment_μB_per_formula_unit": 0.0, "dimensions_of_bonding": 3, "is_polar": false, "nearest_neighbours_Å": {"O–O": 1.23, "Cs–O": 3.28}, "neighbours": {"Cs": "20 O at 3.28 to 3.61 Å", "O1": "1 O at 1.23 Å and 2 Cs at 3.28 and 3.48 Å", "O2": "1 O at 1.24 Å and 3 Cs (1 at 3.36, 1 at 3.42 and 1 at 3.61 Å)"}, "lowest_mixture_of_other_formulas": [{"formula": "O2", "space_group": "C2/m", "share_of_atoms": 0.667, "formation_energy_eV_per_atom": -0.028, "structure_is_from": "the Materials Project"}, {"formula": "CsO2", "space_group": "C2/c", "share_of_atoms": 0.333, "formation_energy_eV_per_atom": -0.957, "structure_is_from": "our own calculations"}], "energy_above_that_mixture_meV_per_atom": -16}, "notes_on_the_results": {"notes": ["The crystal's relaxation began in space group C2 with 9 atoms in the primitive cell, and ended within 0.03 Å of the higher symmetry of space group C2/m.", "Another structure of this formula, one built by analogy with a form of LiO₈, in space group Immm, lies 2 meV per atom above the crystal, which counts as a tie, and its volume is about 2% smaller.", "The magnetic order is undecided, since the lowest states are too close to rank with confidence.", "The crystal's O₂ or O₃ groups have unpaired electrons, which r²SCAN spreads into a band. The superoxides of K, Rb and Cs are really insulators (Kováčik et al., 2012, arXiv:1206.1423), and this crystal may well be one too."]}, "run_times": {"relaxation_and_ground_state": ["The learned potential PET-MAD, first guess at the structure, which DFT may not use (9 atoms): 12 s on 4 vCPUs (AMD EPYC).", "r²SCAN single point, 3 runs (9 atoms, spin-polarised): from 24 s (5×5×5 k-mesh, light settings) to 1.7 min (4×4×4 k-mesh) on 4 vCPUs (AMD EPYC), summing to 2.6 min.", "r²SCAN relaxation, 25 runs (spin-polarised): from 8 s (9 atoms, 5×5×5 k-mesh, 2 steps) to 4.5 min (9 atoms, 294 k-points, 26 steps) on 16 vCPUs, summing to 21 min.", "r²SCAN single point, 22 runs (9 atoms): from 6 s (180 k-points, light settings) to 46 s (6×6×6 k-mesh, spin-polarised, light settings) on 4 vCPUs (AMD EPYC), summing to 6.8 min.", "r²SCAN single point, 30 runs (spin-polarised): from 5 s (9 atoms, 5×5×5 k-mesh, light settings) to 31 s (9 atoms, 630 k-points) on 16 vCPUs, summing to 5.8 min.", "r²SCAN relaxation, unconverged (9 atoms, 294 k-points, spin-polarised, 30 steps): 2.7 min on 16 vCPUs (AMD EPYC).", "r²SCAN single point with band energies (18 atoms, 300 k-points, bands at 394 k-points, spin-polarised): 76 s on 16 vCPUs (AMD EPYC).", "Together these used 8.9 vCPU-hours."]}}